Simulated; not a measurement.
{"formula": "LiMgVO4", "space_group": "Cmcm", "property": "the electronic and static permittivities, Born charges and optical vibrations at Γ", "method": {"name": "the dielectric response, starting from the crystal as relaxed in revPBE", "program": "our DFT code", "run_in": "revPBE", "as_run": ["Our DFT code calculated the response to a field and the vibrations at Γ by perturbation theory in revPBE, for the relaxed crystal."], "by_quantity": ["birefringence: revPBE, of the electrons alone, at long wavelengths; in size", "refractive index: revPBE, of the electrons alone, at long wavelengths"], "in_general": "Perturbation theory gives the electronic permittivity and, except in most magnets, the Born charges. Where it can't take the ground state's functional, another stands in. Harmonic vibrations give the ions' part. Against measurements, r²SCAN's electronic permittivity was typically 5% off (HSE06's 2%), at worst 31% high or 66% low, and the top frequency 3%. Across 120 crystals, r²SCAN's static permittivity was typically 4% off below 20, and 21% above. Our DFT code gives the electrons' response and force constants. A repeat uses VASP. Our own scripts take slopes where runs give only forces or Berry phases, impose symmetry and sum rules, find the modes, and apply Gonze and Lee's formulas."}, "notes": ["Our DFT code calculated the response to a field and the vibrations at Γ by perturbation theory in revPBE, for the relaxed crystal."], "structure": {"cell": {"a": 5.747, "b": 8.744, "c": 6.358}, "sites": [["Li", "4c", 0, 0.3372, 0.25], ["Mg", "4a", 0, 0, 0], ["V", "4c", 0, 0.6457, 0.25], ["O", "8f", 0, 0.2417, 0.5327], ["O", "8g", 0.2439, 0.5223, 0.25]], "relaxed_in": "revPBE", "starting_structure": "a measured one from the Crystallography Open Database"}, "values": {"electronic_permittivity": 3.51, "static_permittivity": 10.4, "refractive_index": 1.873, "birefringence": 0.024, "lowest_optical_vibration_at_Γ_in_cm⁻¹": 113, "highest_vibration_at_Γ_without_the_longitudinal_shift_in_cm⁻¹": 874, "highest_vibration_at_Γ_with_the_longitudinal_shift_in_cm⁻¹": 934}, "notes_on_the_results": {"notes": ["Electronic permittivity ε∞, with the ions held: 3.52 along a, 3.55 along b and 3.46 along c, with a mean of 3.51. Well below the gap and above the vibrations, the mean gives a refractive index of 1.873, and the birefringence is 0.024.", "Born charges in e, as means over directions: Li +1.11 (principal values +0.87, +1.12 and +1.35), Mg +2.55 (principal values +2.12, +2.62 and +2.91), V +3.17, O1 −1.62 (principal values −2.91, −1.06 and −0.89), O2 −1.79 (principal values −3.10, −1.16 and −1.13).", "Static permittivity, with the ions free and the cell held: 13.6 along a, 9.28 along b and 8.18 along c, with a mean of 10.4. Of the 6.86 that the ions add to the mean, 1.56 comes from the vibration at 181 cm⁻¹ (kinetic energy 81% Li and 17% O), 1.21 from that at 293 cm⁻¹ (74% Mg and 17% O) and 1.20 from that at 272 cm⁻¹ (66% Mg and 26% O). The polar vibrations' mean frequency, weighted by what each adds and taken over inverse squares, is 255 cm⁻¹.", "Optical vibrations at Γ, without the longitudinal shift, run from 113 to 874 cm⁻¹, and number 39. The lowest one's kinetic energy is 47% O, 43% V and 10% Li, and the highest one's 85% O and 14% V. With the field that a long polar wave brings, the highest frequency in any direction is 934 cm⁻¹, and that vibration's kinetic energy is 75% O and 24% V."]}, "run_times": {"this_calculation": ["Our DFT code, revPBE DFPT Γ-point phonons, permittivity and Born charges with their ground state (14 atoms, 60 k-points, further k-points of its own for the field's response): 14 s on 16 vCPUs (AMD EPYC)."]}}